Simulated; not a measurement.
{"film": "amorphous In–Ga–Zn oxide (In:Ga:Zn = 5:1:3)", "defect": "one N in place of an O", "series": "N atoms in place of O in amorphous In–Ga–Zn oxide (In:Ga:Zn = 5:1:3), from site to site", "method": "Plane-wave PAW DFT in our DFT code, at the one k-point (¼, ¼, ¼) and at the film's own fixed lattice. r²SCAN found the structures, with the middle of a smooth cutoff at 330 eV in the searches and then at 540 eV. HSE06, DD-PBE0 and HISS are single points at those structures, at 510 eV. DD-PBE0 has 1/ε∞ = 0.255 of exact exchange, by the film's calculated ε∞, and HISS is a double range-separated hybrid. An even number of electrons was relaxed without spin, and then tested for a lower magnetic state in r²SCAN, but not in the hybrids. \"HSE06, relaxed\" is no single point, but has each structure converged again in HSE06. At each charge DFT relaxed starting structures about the site. Where a first round of those gave a form of the wanted sort, with an even number of electrons, a learned potential proposed more. The lowest form of that sort was taken, which needn't be the lowest in the cell. Where hops were searched, it then settled, step by step, into any lower minimum that it reaches with its charge kept, either over less than 0.2 eV or, if that minimum is no hop away, by a way no higher than its lowest hop. The film wasn't annealed about it. At −1 it's the ion N³⁻ at the chosen O's site, or within 2.5 Å of it. At 0 that N has one hole, and at +1 it's bonded to a neighbouring O, wherever the two then lie. A lone N with two holes, or one that is bonded to several O, wasn't searched. A single hole counts as trapped if two atoms have at least 0.45 of its spin in r²SCAN, by Hirshfeld's moments. r²SCAN tends to spread a hole, and to distort the film too little about it. It may find none where a hybrid would, and the hybrids' single points may bind one too weakly. That, or a missed form, would make the correlation energy U too low. A formation energy has the Fermi level at the same method's conduction edge, counts N from ½N₂ and O from ½O₂ at rest, and has Kumagai and Oba's correction for a charge's images. A level (q/q′) is the Fermi level at which those charges' lowest forms tie. Unless they say otherwise, levels are counted from the same method's conduction edge in the perfect cell, with its atoms at rest, so a positive one is in the band. The valence edge is that cell's highest filled level, and a level under it means that the holes would rather be in the band. Two charges' forms may lie at different places, and what is calculated from both then includes the energy of that move. The edges are from a 2×2×2 mesh through Γ. Electrons that spread over more than a quarter of the atoms are the band's, and give no value. Atoms' charges and spins, lengths and harmonic wavenumbers are r²SCAN's, the last with all but the defect's own atoms held. A free energy adds the ideal gases, those atoms' modes and an O₂'s spin states, less the chosen O's three modes for each O of the film that those atoms include or replace, and no other change in the film's vibrations or edges. To see whether the glass itself had relaxed, each of r²SCAN's forms was undone and relaxed, which can miss a gain. A form one hop away wasn't, and may include one. It's the end of a hop that was recorded, and others may end lower. In, Ga and Zn count as bonded to O, F or N within 2.65, 2.35 and 2.5 Å, and to Cl within 0.35 more. Two anions are bonded within 2.1 Å, or 2.3 with Cl. A metal's count of O leaves out an added O₂. Its bond to O is broken or made if it passes that length by 0.15 Å on both sides. Coordinates are in Å from the middle of the defect's anions, or from the O that has most of a lone hole, as are a form's distances to the chosen site and to other forms. The film's change leaves out any atom that is added or taken out, with its bonds.", "film's_making": "The film is modelled by 6 cubic, periodic and stoichiometric cells of 168 atoms, with no surface and no hydrogen of their own. A learned potential cooled each from a melt, at 10 K/ps from 1,900 to 700 K, at no pressure. 2 more of this film's cells were dropped for beginning to crystallise. r²SCAN relaxed the cells to zero pressure, though a cube keeps a shear stress of about 1 GPa, and aged them: it put a vacancy (neutral, and +2) or a proton at each O, or a hydride beside each metal atom, relaxed, undid that and relaxed again, and kept any form that was over 0.04 eV lower with no O–O or metal–metal bond. A wider search can still find lower ones. A sputtered or ALD film isn't made so, and its structure may differ.", "known_errors": "At 30 sites of ten such defects in three compositions, r²SCAN's search was repeated with up to twice the starts and other random shakes. Of their 55 forms, 51 kept their energy within 0.05 eV. The other four differed by 0.3 to 0.5 eV (20 to 35% of r²SCAN's mean gap), two each way, so a search can miss a lower form. In cells four times as large, relaxed again in r²SCAN at the lower cutoff and with no new search, 55 formation energies moved by 0.13 eV, and 39 levels by 0.12 (root mean squares; both about 9% of that gap). Those of charged added O, of two holes and of two trapped electrons moved by up to 0.5. At the same structures, 16 r²SCAN levels differed in VASP by 0.04 eV, and 47 formation energies by 0.08 (root mean squares; 3 and 6% of that gap). From each method's conduction edge, 27 two-electron levels of added O, and of N, F or Cl in an O's place, lay on average 0.60 eV higher in r²SCAN than in the RPA with G₀W₀'s edge, and 0.42 higher in HSE06 (20 and 14% of G₀W₀'s gap). DD-PBE0's and HISS's differed from the RPA's by 2 and 4% of it (root mean squares).", "lab_check": "No energy or level of this defect in an amorphous film was compared with a measurement, so those and their trends with composition are unchecked. In crystals, the enthalpies of making Zn₃N₂, GaN and InN from their metals' oxides and N₂, with O₂ given off, were compared with measured ones, at 298 K and with r²SCAN's harmonic modes. HSE06's were 8% too low (0.39 eV for each N; a root mean square), which misses our bar of 0.2 eV, DD-PBE0's 8%, r²SCAN's 6% and HISS's 3%. HSE06's changes between metals were off by 22% of the measured changes, within our bar of 50%. In crystalline ZnO, the (0/−1) level's depth under the conduction edge was compared with a measured optical threshold. HSE06's was 45% too shallow (0.95 eV), which misses our bar of 0.3 eV, r²SCAN's 72%, DD-PBE0's 30% and HISS's 27%, though a threshold can overstate a level's depth. There HSE06 puts most of the neutral form's hole on N, as is observed. The level's change between oxides is unchecked. HSE06's gap of amorphous InGaZnO₄ is 21% under measured ones, and DD-PBE0's and HISS's are 8 to 9% over.", "cell": {"atoms": "In40 Ga8 Zn24 O96", "side_Å": 13.02, "film's_density_g/cm³": 6.31}, "site": "cell 4, site 84 (InZn2), an O that was chosen at random, apart from its cell's others, though its defect then led to a lower form of the cell", "that_O_in_the_perfect_film": {"its_metals_(and_how_many_O_each_has)": "Zn at 1.91 Å (4 O), Zn at 1.99 Å (4 O), In at 2.25 Å (6 O)", "Bader_charge_e": -1.29, "electron's_potential_energy_over_the_mean_at_O_eV": 0.06, "atoms_within_3.5_Å_of_it_xyz": "O 0.00 0.00 0.00; Zn -1.82 -0.39 0.42; Zn 0.64 0.89 1.67; In 0.31 1.76 -1.36; Zn 0.63 -1.98 1.55; In 2.62 -0.50 -0.80; O 0.89 2.59 0.65; O -0.74 0.69 -2.88; O -1.44 -1.98 1.86; O 1.68 -0.63 2.52; O 2.17 -2.33 0.12; O 2.29 1.27 -1.82; O 1.59 -1.56 -2.49; O -0.39 0.77 3.25; O -1.45 2.98 -0.85; Ga -0.01 -1.02 -3.28"}, "cell's_gap_eV": {"r²SCAN": 0.84, "HSE06": 1.9, "DD-PBE0": 2.64, "HISS": 2.79, "HSE06, relaxed": 1.97}, "calculated_static_permittivity_in_the_correction": 14.3, "charges": [{"charge": "+1", "starting_structures": "34, of which 3 shared their charge with a band, or had no bond to hold it", "it_is": "N bonded to an O", "bonds": ["O–N at 1.454 Å"], "its_anions": [{"atom": "O", "its_metals_(and_how_many_O_each_has)": "In at 2.17 Å (6 O), In at 2.21 Å (6 O)", "Bader_charge_e": -0.86}, {"atom": "N", "its_metals_(and_how_many_O_each_has)": "Zn at 1.91 Å (3 O), Zn at 1.91 Å (2 O), Zn at 1.93 Å (3 O)", "Bader_charge_e": -0.83}], "from_the_chosen_site_Å": 0.37, "film's_change": {"furthest_move": "O by 3.46 Å", "move_over_0.5_Å": "2 O and 1 Zn", "bonds_broken": "4 Zn–O", "bonds_made": "2 In–O and 1 Zn–O"}, "atoms_within_3.5_Å_xyz": "O 0.31 0.14 -0.64; N -0.31 -0.14 0.64; Zn 0.28 1.33 1.70; Zn 0.20 -1.84 1.34; Zn -2.24 -0.23 0.64; In 0.21 2.13 -1.51; In 2.50 -0.14 -0.78; O 2.07 -2.03 0.12; O 0.69 2.85 0.61; O 1.45 -1.32 -2.61; O -0.90 1.04 -2.97; Ga -0.19 -0.71 -3.25; O 2.22 1.65 -1.86; O -1.91 -1.84 2.08", "its_own_atoms'_wavenumbers_cm⁻¹": [920, 619, 584, 429, 390, 280], "highest_filled_Kohn–Sham_level,_where_it's_over_the_valence_edge_and_lies_at_the_defect,_from_the_conduction_edge_eV": {"r²SCAN": -0.68, "HSE06": -1.66, "DD-PBE0": -2.39, "HISS": -2.51, "HSE06, relaxed": -1.61}, "formation_energy_eV": {"r²SCAN": 4.6, "HSE06": 4.62, "DD-PBE0": 4.94, "HISS": 4.96, "HSE06, relaxed": 4.62}, "of_which_the_images'_correction_in_r²SCAN_eV": 0.07, "to_add_for_a_free_energy_eV": {"against": "1 bar of N₂ and 0.2 bar of O₂"}}, {"charge": "0", "starting_structures": "11, of which 3 shared their charge with a band, or had no bond to hold it", "its_anions": [{"atom": "N", "its_metals_(and_how_many_O_each_has)": "Zn at 1.93 Å (3 O), Zn at 2.02 Å (3 O), In at 2.27 Å (5 O)", "Bader_charge_e": -1.19, "spin": 0.7}], "atoms_with_at_least_0.1_of_the_hole's_spin": [{"atom": "N", "its_metals_(and_how_many_O_each_has)": "Zn at 1.93 Å (3 O), Zn at 2.02 Å (3 O), In at 2.27 Å (5 O)", "Bader_charge_e": -1.19, "spin": 0.7, "is_the_defect's_own_atom": true}], "from_the_chosen_site_Å": 0.02, "film's_change": {"furthest_move": "Zn by 0.10 Å"}, "atoms_within_3.5_Å_xyz": "N 0.00 0.00 0.00; Zn -1.85 -0.41 0.38; Zn 0.71 0.82 1.70; In 0.30 1.74 -1.42; Zn 0.61 -2.00 1.58; O 0.87 2.52 0.67; In 2.60 -0.49 -0.79; O -0.77 0.68 -2.94; O -1.46 -2.03 1.89; O 2.14 -2.33 0.13; O 1.71 -0.69 2.58; O 2.30 1.28 -1.82; O 1.55 -1.56 -2.48; O -0.34 0.76 3.27; O -1.46 2.97 -0.87; Ga -0.03 -1.03 -3.30", "formation_energy_eV": {"r²SCAN": 4.54, "HSE06": 4.67, "DD-PBE0": 4.68, "HISS": 4.79, "HSE06, relaxed": 4.66}}, {"charge": "−1", "starting_structures": "21", "it_is": "a nitride ion", "its_anions": [{"atom": "N", "its_metals_(and_how_many_O_each_has)": "Zn at 1.94 Å (3 O), Zn at 1.96 Å (3 O), Zn at 2.24 Å (4 O), In at 2.30 Å (5 O), In at 2.44 Å (5 O)", "Bader_charge_e": -1.55}], "from_the_chosen_site_Å": 0.24, "film's_change": {"furthest_move": "O by 0.28 Å"}, "atoms_within_3.5_Å_xyz": "N 0.00 0.00 0.00; Zn -1.90 -0.26 0.30; Zn 0.43 0.98 1.65; Zn 0.45 -1.74 1.34; In 0.11 1.87 -1.34; In 2.29 -0.31 -0.79; O 0.70 2.80 0.65; O 1.55 -0.59 2.57; O 2.14 -2.23 0.02; O -1.67 -1.85 1.88; O 2.11 1.47 -1.87; O -0.93 0.85 -2.92; O 1.42 -1.41 -2.56; Ga -0.19 -0.86 -3.30", "its_own_atoms'_wavenumbers_cm⁻¹": [528, 484, 376], "highest_filled_Kohn–Sham_level,_where_it's_over_the_valence_edge_and_lies_at_the_defect,_from_the_conduction_edge_eV": {"r²SCAN": -0.45, "HSE06": -1.38, "DD-PBE0": -2.1, "HISS": -2.14, "HSE06, relaxed": -1.43}, "formation_energy_eV": {"r²SCAN": 4.19, "HSE06": 4.02, "DD-PBE0": 3.72, "HISS": 3.89, "HSE06, relaxed": 3.99}, "of_which_the_images'_correction_in_r²SCAN_eV": 0.11, "to_add_for_a_free_energy_eV": {"against": "1 bar of N₂ and 0.2 bar of O₂", "100 °C": -0.06}}], "between_the_charges'_forms_in_r²SCAN_Å": {"+1 and 0": 0.4, "+1 and −1": 0.2, "0 and −1": 0.2}, "levels_from_the_conduction_edge_eV": {"(+1/−1)": {"r²SCAN": -0.21, "HSE06": -0.3, "DD-PBE0": -0.61, "HISS": -0.53, "HSE06, relaxed": -0.32}, "(+1/0)": {"r²SCAN": -0.06, "HSE06": 0.05, "DD-PBE0": -0.26, "HISS": -0.17, "HSE06, relaxed": 0.03}, "(0/−1)": {"r²SCAN": -0.35, "HSE06": -0.65, "DD-PBE0": -0.96, "HISS": -0.9, "HSE06, relaxed": -0.67}}, "those_levels_over_the_valence_edge_eV": {"(+1/−1)": {"r²SCAN": 0.64, "HSE06": 1.6, "DD-PBE0": 2.03, "HISS": 2.26, "HSE06, relaxed": 1.66}, "(+1/0)": {"r²SCAN": 0.78, "HSE06": 1.95, "DD-PBE0": 2.37, "HISS": 2.62, "HSE06, relaxed": 2.01}, "(0/−1)": {"r²SCAN": 0.49, "HSE06": 1.25, "DD-PBE0": 1.68, "HISS": 1.89, "HSE06, relaxed": 1.31}}, "correlation_energy_U,_the_second_electron's_level_less_the_first's_eV": {"r²SCAN": -0.29, "HSE06": -0.7, "DD-PBE0": -0.7, "HISS": -0.73, "HSE06, relaxed": -0.7}, "stablest_of_these_charges_at_the_conduction_edge,_before_any_hop": {"r²SCAN": "−1", "HSE06": "−1", "DD-PBE0": "−1", "HISS": "−1", "HSE06, relaxed": "−1"}, "those_methods_agree_on_it": true, "notes": ["Adding this defect and undoing it lowered the cell by 0.07 eV in r²SCAN, so the search began again from the lower cell, in which the chosen O may have moved, and all values are counted from that.", "At charge +1, a lower form was kept from the search before that. Its film's change may include the difference between the two cells."], "note_on_the_runs": "A run of rough relaxations has up to four, with the time of all and the steps of the longest.", "run_times": ["rough r²SCAN relaxations of a search, in our DFT code, 70 runs (168 atoms): 85 to 2,291 s each on 4 vCPUs (AMD EPYC, Intel Xeon).", "relaxations with a learned potential, and not DFT, 4 runs (168 atoms): 6 to 7 s each on one shared H100.", "r²SCAN relaxation and single point, in our DFT code, 4 runs (168 atoms): 161 to 512 s each on 8 vCPUs (AMD EPYC, Intel Xeon).", "single points in HSE06, DD-PBE0, HISS, with the search for lower states, in our DFT code, 4 runs (168 atoms): 40 to 140 s each on one H100.", "HSE06 relaxation and single point, in our DFT code, 4 runs (168 atoms): 23 to 56 s each on one H100.", "r²SCAN force constants by finite differences, in our DFT code, 3 runs (168 atoms): 265 to 836 s each on 8 vCPUs (AMD EPYC, Intel Xeon).", "the molecule N₂ in each method, with its modes, in our DFT code (2 atoms): 208 s on 8 vCPUs (AMD EPYC 9755).", "the molecule O₂ in each method, in our DFT code (2 atoms): 43 s on one H200.", "rough r²SCAN relaxations of a search, in our DFT code (168 atoms): 12 s on one H200.", "single points in r²SCAN, HSE06, DD-PBE0, HISS, with the search for lower states, in our DFT code (168 atoms): 125 s on one H100.", "single points in HSE06, with the search for lower states, in our DFT code (168 atoms): 39 s on one H100.", "r²SCAN relaxation and single point, in our DFT code (168 atoms): 15 s on one H200."]}